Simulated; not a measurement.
{"formula": "C10H12CoN2O6S", "space_group": "C2/c", "property": "refractive index and optical absorption", "method": {"name": "r²SCAN+rVV10 by independent particles, moved to HSE06's gap, without excitons, local fields, phonons or spin–orbit coupling", "program": "dft", "known_error": "We have no test on magnets, and in our tests on 54 other crystals with direct gaps over 1.2 eV, it missed the refractive index measured below the gap by 3% on average."}, "notes": ["In a magnet one shift for all transitions is crude, and those within an ion's own shell, which colour many such crystals, are missing. Local fields would lower the index and the absorption most for light polarised perpendicular to its chains.", "The onsets share the error of HSE06's gap. In our tests on 44 magnetic insulators of 3d metals, HSE06 missed the measured gap, mostly an edge of absorption, by 0.7 eV on average, and was usually too wide.", "The remaining notes are on the crystal's structure and ground state.", "Without a U, the gap in r²SCAN+rVV10 of a compound with moments on an open d shell can be several times too narrow.", "r²SCAN+rVV10 can choose the wrong magnetic order, or give one to a crystal that really has none."], "caution": "Some of these results are doubtful; see the notes after them.", "structure": {"cell": {"a": 15.221, "b": 12.656, "c": 6.563, "beta": 104.83}, "sites": [["N", "8f", 0.0878, 0.1465, 0.2707], ["H", "8f", 0.0693, 0.1189, 0.7696], ["H", "8f", 0.0881, 0.458, 0.3083], ["H", "8f", 0.0986, 0.3968, 0.1113], ["H", "8f", 0.2043, 0.2336, 0.3025], ["H", "8f", 0.1944, 0.4232, 0.6667], ["H", "8f", 0.2357, 0.1037, 0.8197], ["Co", "4e", 0, 0.2727, 0.25], ["C", "8f", 0.0495, 0.0501, 0.2631], ["C", "8f", 0.1011, 0.0419, 0.7794], ["C", "8f", 0.1776, 0.1539, 0.2967], ["C", "8f", 0.1941, 0.0333, 0.8064], ["C", "8f", 0.2335, 0.0662, 0.3156], ["O", "8f", 0.0238, 0.2735, 0.5883], ["O", "8f", 0.0788, 0.4092, 0.8527], ["O", "8f", 0.0991, 0.3866, 0.2611], ["S", "4e", 0, 0.6587, 0.25]], "relaxed_in": "r²SCAN+rVV10", "starting_structure": "a measured one from the Crystallography Open Database"}, "values": {"refractive_index_at_long_wavelengths": 1.71, "electronic_permittivity": 2.94, "refractive_index_at_589_nm": 1.75, "refractive_index_at_589_nm_by_polarisation": {"nearly perpendicular to the ab plane": 1.55, "along b": 1.8, "at 6° from a": 1.88}, "birefringence_at_long_wavelengths": 0.298, "birefringence_at_589_nm": 0.335, "abbe_number": 27, "onset_of_direct_absorption_at_1_per_μm_eV": 3.78, "onset_above_band_gap_eV": 0.01, "onset_of_direct_absorption_at_10_per_μm_eV": 3.91, "direct_absorption_at_589_nm_per_μm": 0, "efficiency_of_an_ideal_solar_cell_0.5_μm_thick_by_direct_absorption_percent": 0.3}, "ground_state": {"method": "r²SCAN+rVV10", "program": "dft", "energy_above_hull_meV_per_atom": 180, "magnetic_order": "antiferromagnetic"}, "notes_on_the_results": {"notes": ["Every transition is moved up by 1.85 eV, which makes the least direct gap 3.77 eV, as in HSE06. That is also its band gap.", "The transition across r²SCAN+rVV10's least direct gap is forbidden or nearly so: its Kane energy 2|p|²/m is under 0.01 eV. The first transition at that point whose mean Kane energy is 1 eV or more lies 1.38 eV higher.", "Some polarisation reaches 1 per μm at 3.77 eV, but from 4.32 to 4.60 eV none does, and only at 4.73 eV do they all. The first polarisation lies at 26° from b and the last at 6° from c, 85° apart. In between, the strongest absorption falls back to 0.00 per μm, at 4.46 eV.", "Up to 11 eV, the mean ε₂, smoothed by 0.1 eV, has 7 peaks, of which the lowest in energy and the most prominent are 0.55 at 4.0 eV, 3.1 at 5.2 eV, 2.5 at 5.9 eV and 2.3 at 7.9 eV.", "A weaker band lies below the main absorption, and the onset at 1 per μm may be either's."]}, "run_times": {"this_property": ["HSE06 single point with band energies (128 atoms, 6 k-points, bands at 2 k-points, spin-polarised): 1.9 min on 32 vCPUs (AMD EPYC).", "r²SCAN+rVV10 single point with independent-particle optics (128 atoms, 48 k-points, 562 bands, k·p interpolation between the k-points, spin-polarised): 8.7 min on 16 vCPUs (AMD EPYC).", "r²SCAN+rVV10 single point with independent-particle optics (128 atoms, 48 k-points, 1 k-point for the optics, 183 empty bands, spin-polarised): 15 min on 16 vCPUs (AMD EPYC).", "Together these used 7.3 vCPU-hours."]}}